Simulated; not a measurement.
{"formula": "Li3TmSc2Se6", "space_group": "C2/m", "property": "relaxed structure and formation energy", "method": {"name": "r²SCAN", "program": "our DFT code", "known_error": "On compounds of trivalent lanthanides with 4f in the core in our tests, it missed measured volumes by 1.5% and five formation enthalpies by 0.1 eV per atom on average. Its competing phases and elements may have used any of our builds. Put on one zero, their energies agreed within 0.13 meV per atom in nine of ten, but about one magnetic run in fifty ended in another state."}, "notes": ["A learned potential took the relaxation's first steps, and DFT finished it. No distortion of lower symmetry was looked for, except any that an order of spins or orbitals brings, so the crystal may be unstable against one.", "The hull is built from a list of measured and predicted phases of these elements, in the same method. Most of those were relaxed by a learned potential and then loosely by DFT, which in a few left the potential's cell as it was.", "A label such as Li1 counts that element's sites, in the structure's order.", "The formation energy is relative to bcc Li, hcp Tm (taken without spin, though weak 5d moments would lower that metal by about 25 meV per atom in r²SCAN with 4f frozen), hcp Sc (ferromagnetic in r²SCAN, unlike the real metal; the moments lower that metal by about 40 meV per Sc atom) and trigonal Se.", "Our list of phases has no other structure of this formula, so none was compared.", "Tm is calculated as trivalent, with its 4f electrons held in the core, so their moment and levels are left out. Its PAW file is pslibrary's, regenerated with an added f projector that was set by agreement with VASP.", "Holding 4f in the core leaves false steps in formation energy from one lanthanide to the next. The energy above the hull mostly cancels these steps. A frozen 4f shell overstates the lanthanides' contraction. In our r²SCAN tests against measured cells, insulators' volumes were typically 2% too large with Pr or Nd and 1 to 2% too small with Dy to Tm, against 0.5% too large with Y, La or Lu. Tm's empty 4f level may really lie below the conduction band, and narrow the gap.", "The gap in r²SCAN is typically 20 to 30% too narrow, by our tests."], "values": {"formation_energy_eV_per_atom": -1.871, "energy_above_hull_meV_per_atom": 3, "band_gap_eV": 1.65, "gap_is_direct": false, "least_direct_gap_eV": 2.22, "density_g_per_cm3": 4.91, "volume_Å3_per_atom": 21.24, "magnetic_order_without_4f_moments": "none", "dimensions_of_bonding": 3, "is_polar": false, "nearest_neighbours_Å": {"Sc–Se": 2.72, "Li–Se": 2.74, "Tm–Se": 2.79}, "neighbours": {"Li1": "6 Se (2 at 2.74 and 4 at 2.82 Å) [LiSe₆ octahedron]", "Li2": "6 Se (2 at 2.74 and 4 at 2.82 Å) [LiSe₆ octahedron]", "Tm": "6 Se (4 at 2.79 and 2 at 2.80 Å) [TmSe₆ octahedron]", "Sc": "6 Se (4 at 2.72 and 2 at 2.73 Å) [ScSe₆ octahedron]", "Se1": "2 Sc at 2.73 Å, 3 Li (1 at 2.74 and 2 at 2.82 Å) and 1 Tm at 2.80 Å", "Se2": "2 Sc at 2.72 Å, 3 Li (1 at 2.74 and 2 at 2.82 Å) and 1 Tm at 2.79 Å"}, "shortest_distances_of_other_pairs_Å": {"Li–Li": 3.9, "Sc–Sc": 3.91, "Tm–Sc": 3.91, "Li–Sc": 3.92, "Li–Tm": 3.92}, "lowest_mixture_of_other_formulas": [{"formula": "LiScSe2", "space_group": "R-3m", "share_of_atoms": 0.667, "formation_energy_eV_per_atom": -1.831, "structure_is_by_analogy": true}, {"formula": "LiTmSe2", "space_group": "R-3m", "share_of_atoms": 0.333, "formation_energy_eV_per_atom": -1.961, "structure_is_by_analogy": true}], "energy_above_that_mixture_meV_per_atom": 3}, "structure": {"cell": {"a": 6.769, "b": 11.725, "c": 6.807, "beta": 109.36}, "sites": [["Li", "2a", 0, 0, 0], ["Li", "4g", 0, 0.3327, 0], ["Tm", "2d", 0, 0.5, 0.5], ["Sc", "4h", 0, 0.1667, 0.5], ["Se", "4i", 0.2394, 0, 0.7444], ["Se", "8j", 0.2478, 0.171, 0.2568]], "relaxed_in": "r²SCAN", "before_relaxation": {"source": "a calculated one from the Alexandria database", "space_group": "C2/m", "cell": {"a": 6.787, "b": 11.758, "c": 6.822, "beta": 109.38}, "sites": [["Li", "2a", 0, 0, 0], ["Li", "4g", 0, 0.3336, 0], ["Tm", "2d", 0, 0.5, 0.5], ["Sc", "4h", 0, 0.1668, 0.5], ["Se", "4i", 0.2396, 0, 0.7461], ["Se", "8j", 0.247, 0.1712, 0.2551]]}}, "notes_on_the_results": {"notes": ["Through its 6 Se, each Li shares edges with 6 Li, 2 Tm and 4 Sc, and corners with 2 Tm and 4 Sc. Through its 6 Se, Tm shares edges with 6 Li and 6 Sc, and corners with 6 Li. Through its 6 Se, Sc shares edges with 6 Li, 3 Tm and 3 Sc, and corners with 6 Li.", "No moments survive from a start with parallel spins.", "The band gap is indirect, from Γ to the zone-boundary point k = (0, 1, 0). The least direct gap lies at a point near k = (0, 0.75, 0). Here k is in the reciprocal axes of the conventional cell."]}, "run_times": {"relaxation_and_ground_state": ["The learned potential PET-OMat, first guess at the structure, which DFT may not use (12 atoms): 9 s on 4 vCPUs (Intel Xeon).", "Our DFT code, r²SCAN single point, 2 runs (12 atoms): 31 s (36 k-points, spin-polarised) and 51 s (180 k-points) on 4 vCPUs (Intel Xeon).", "Our DFT code, r²SCAN relaxation (12 atoms, 36 k-points, 5 steps): 20 s on 4 vCPUs (Intel Xeon).", "Our DFT code, r²SCAN single point with band energies (12 atoms, 36 k-points, bands at 68 k-points): 8 s on 16 vCPUs (Intel Xeon).", "Our DFT code, r²SCAN single point with band energies (12 atoms, 36 k-points, bands at 28 k-points): 24 s on 4 vCPUs (Intel Xeon).", "Together these used 11 vCPU-minutes."]}}